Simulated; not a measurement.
{"formula": "V2IrPd", "space_group": "Pmmn", "property": "plasma frequency and Fermi velocity", "method": {"name": "r²SCAN", "program": "The DFT code and BoltzTraP2 26.3.1", "known_error": "In our tests on 28 metals, its plasma frequencies missed the measured ones by 13% in the median and were mostly too high, most of all in the magnets Fe and FeSn, at 1.7 and 2.6 times the measured."}, "notes": ["BoltzTraP2 interpolated the bands from 1904 irreducible k-points. The sums over the Fermi surface are at 300 K, without spin–orbit coupling, averaged over magnetic domains. The plasma frequency is Drude's, unscreened. All electrons are taken to have one mean free path λ, which isn't calculated. Correlations that make electrons heavier are left out.", "These are the figures of the magnetic order that is given, and can change much with that order.", "The remaining notes are on the crystal's structure and ground state.", "r²SCAN can give a metal moments that are too large, or that the real one lacks, and can choose the wrong order."], "caution": "The crystal's structure or ground state is in some doubt; see the notes after the results.", "values": {"plasma_frequency_eV": 2.84, "rms_fermi_velocity_1e5_m_per_s": 2.57, "resistivity_times_mean_free_path_1e-16_ohm_m2": 17.4, "lowest_plasma_frequency_eV": 2.53, "highest_plasma_frequency_eV": 3.25, "resistivity_times_mean_free_path_along_best_axis_1e-16_ohm_m2": 13.8, "resistivity_times_mean_free_path_along_worst_axis_1e-16_ohm_m2": 22.3}, "structure": {"origin_choice": 2, "cell": {"a": 4.37, "b": 5.474, "c": 4.683}, "sites": [["V", "4e", 0.25, 0.5053, 0.1793], ["Ir", "2a", 0.25, 0.25, 0.6945], ["Pd", "2b", 0.25, 0.75, 0.6726]], "relaxed_in": "r²SCAN", "starting_structure": "a calculated one from the Alexandria database"}, "ground_state": {"method": "r²SCAN", "program": "dft", "energy_above_hull_meV_per_atom": 84, "magnetic_order": "antiferromagnetic"}, "notes_on_the_results": {"notes": ["The plasma frequency is 3.25 eV along b, 2.70 along a and 2.53 along c, with a root mean square of 2.84. On their own k-mesh, these sums have 0.66 states per eV and atom at the Fermi level.", "The resistivity times λ is 13.8 × 10⁻¹⁶ Ω m² along b, 18.2 along a and 22.3 along c, with a harmonic mean of 17.4.", "The remaining notes are on the crystal's structure and ground state.", "In its magnetic order, a distortion shifts atoms by up to 0.02 Å, which is averaged out in the structure that is given."]}, "run_times": {"this_property": ["r²SCAN single point with band energies, 12 runs (16 atoms, 432 k-points, spin-polarised): from 87 s (bands at 116 k-points) to 3.4 min (bands at 381 k-points) on 16 vCPUs (Intel Xeon), summing to 28 min.", "BoltzTraP2, band interpolation and Boltzmann transport, 4 runs (16 atoms, 20 bands): from 8 s (784 irreducible k-points) to 26 s (1,904 irreducible k-points) on 4 vCPUs (AMD EPYC), summing to 53 s.", "Together these used 7.4 vCPU-hours."]}}